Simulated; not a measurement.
{"material": "amorphous SiO₂/largely crystalline HfO₂ with an oxide layer of 75% Y and 25% Ga", "family": "dipole layers between amorphous silica and largely crystalline hafnia", "design": {"dopant": "Ga", "codopant": "Y", "share": 75}, "added_cations_1e14_per_cm2": {"Ga": 1.81, "Y": 5.44}, "method": "Learned potentials made this structure. NEP89 quenched the two films, and PET-MAD relaxed them, and then, with every mass set to 25 u, melted the middle of the stack at 5000 K, held it at 3200 K for 4.5 ps, cooled it to 1400 K in 9 ps and then to 100 K, and relaxed it. r²SCAN at 500 eV (PAW, Γ point, dipole correction) then relaxed it for up to 12 steps, towards 0.12 eV/Å. Atoms tagged 0 stayed where the potentials put them, and those tagged 2 moved as one body. The undoped stacks' and crystalline oxides' values were calculated beforehand in the DFT code, with the same PAW files. A threshold shift is the vacuum step of a blank, which is the same stack with a layer of HfO₂, less this stack's.", "check_against_measurements": "This method missed its check: for six elements, differences between mean shifts were 0.32 V off, where 0.25 was allowed and predicting no change gives 0.44. That supports a large change's direction, and not its size. The other quantities are unchecked. No measured shift was compared for Ga. Measured with Y alone, in other stacks: −0.14 V for 0.1 nm of its oxide, and −0.22 V for 0.7 nm (Zheng et al., IEEE Transactions on Electron Devices, 2022).", "limits": "There is no silicon channel, gate metal or fixed charge, and the layer was put at the interface by hand. The potentials have no explicit long-range electrostatics. PET-MAD's energies favour large dipoles more than r²SCAN's do, so it probably exaggerates differences between layers. The slab's free faces can set its gap. The melt's height is fixed by an assumed volume for each oxide, which the added thickness mostly repeats.", "note": "This is one small glass. Its step scatters from glass to glass by 0.6 to 1.2 V, depending on the layer, so only the mean of many is a prediction. A state's shares are as the DFT code divides it among the atoms, and another division would give other shares.", "zero_of_the_shifts": "The blank only adds HfO₂ to HfO₂, which should shift nothing, yet its vacuum step lies 0.26 ± 0.05 V from that of the stack with no layer, for an unknown cause. So the zero of these shifts is unsure by about that much, and those from the blank were mostly more negative than the measured ones. This layer's mean shift is negative from the blank and positive from the stack with no layer, so the calculation doesn't show which way it moves a threshold.", "threshold_shift_of_all_cells_V": {"mean": -0.229, "standard_error": 0.067, "cells": 128, "mean_from_the_stack_with_no_layer": 0.036}, "r2SCAN": {"vacuum_step_hafnia_less_silica_eV": 0.873, "slab_gap_eV": 2.895, "highest_filled_state_shares": {"Si": 0.0, "O": 0.92, "Hf": 0.07, "Y": 0.01, "Ga": 0.0}, "lowest_empty_state_shares": {"Si": 0.2, "O": 0.69, "Hf": 0.01, "Y": 0.05, "Ga": 0.05}, "threshold_shift_V": -2.246, "largest_force_left_eV_per_angstrom": 0.059, "dopants": {"Ga": {"effective_coordination_number": 3.94, "oxygen_bond_angstrom": 1.843, "share_of_its_oxygens_on_Si": 0.75, "share_of_its_oxygens_on_Hf": 0.25}, "Y": {"effective_coordination_number": 4.76, "oxygen_bond_angstrom": 2.24, "share_of_its_oxygens_on_Si": 0.33, "share_of_its_oxygens_on_Hf": 0.67}}, "Si_O_Si_bridges": 40, "oxygens_on_one_Si": 15, "O_O_bonds": 0}, "structure_from_the_learned_potentials": {"cell_angstrom": [10.5, 10.5, 29.0], "elements": "Si Si Si O Si O Si O O O O Si Si Si Si O O Si O Si Si O O Si O Si O O Si O O Si O Si O Si Si O Si Si Si O O O O O O O O Si O O O O Si O O O O O O O O O O O O O O O O O O Hf Hf O O O O O O O O O Hf O O O O O O O O Hf O O O Hf O Hf O O Hf O Hf Hf Hf O O O Hf O O Hf Hf O O Hf O O Hf Hf O O O Hf Hf O O Hf Hf O Hf O O O O Hf Hf O O Hf O O O Y O O O Y O O Ga Ga O O O O O Y Y Y Y O", "tags": "10111100011101110101110110100110100001000111000001010100100100000101011121111211211122212221211122121122112222222211222211212111121121211212122111111111111111111111", "positions_angstrom": [[3.039, 7.138, 11.219], [4.583, 10.281, 6.121], [6.078, 7.022, 11.246], [1.027, 0.27, 11.193], [10.131, 10.143, 15.042], [8.31, 3.964, 10.093], [7.96, 3.932, 8.507], [3.571, 0.845, 5.363], [2.392, 4.998, 7.625], [9.083, 2.577, 17.428], [5.928, 7.063, 9.632], [1.604, 3.536, 15.76], [2.43, 1.911, 5.88], [4.999, 1.099, 12.938], [4.457, 2.473, 10.513], [3.294, 0.953, 10.106], [4.439, 0.126, 7.724], [9.228, 2.661, 15.839], [9.932, 1.533, 7.379], [8.356, 5.216, 11.111], [9.98, 10.293, 10.766], [4.549, 6.843, 11.867], [4.771, 2.489, 8.902], [2.587, 10.371, 11.334], [3.653, 3.652, 11.116], [3.667, 1.329, 8.526], [3.131, 6.55, 9.714], [2.744, 3.464, 5.452], [8.448, 7.494, 6.678], [8.812, 9.274, 14.384], [2.805, 8.78, 11.115], [3.612, 7.319, 6.408], [7.944, 3.312, 15.059], [7.721, 10.218, 5.94], [0.664, 5.128, 5.759], [2.115, 6.365, 8.457], [6.062, 6.389, 8.147], [10.453, 3.736, 15.459], [2.249, 4.91, 6.0], [8.604, 1.15, 8.233], [9.87, 1.815, 5.776], [5.497, 1.725, 11.468], [8.999, 10.341, 12.005], [8.981, 6.527, 10.401], [9.361, 3.34, 5.438], [0.924, 1.578, 5.311], [7.606, 2.42, 8.048], [9.434, 7.773, 7.956], [8.337, 8.736, 5.638], [9.94, 7.406, 9.425], [4.711, 6.505, 7.286], [5.959, 4.82, 13.874], [7.852, 10.403, 7.552], [1.152, 10.196, 14.563], [9.651, 4.77, 6.182], [9.295, 4.494, 7.754], [0.689, 6.426, 9.182], [6.132, 10.405, 5.594], [3.072, 6.178, 5.352], [6.831, 5.592, 11.502], [4.128, 8.732, 5.822], [7.008, 7.414, 7.372], [8.808, 6.131, 5.848], [6.715, 4.896, 8.136], [2.352, 7.602, 7.418], [10.248, 8.793, 10.178], [8.712, 0.802, 5.196], [2.046, 6.286, 12.159], [2.51, 1.845, 7.507], [9.249, 0.754, 9.661], [1.78, 2.057, 16.44], [9.066, 4.824, 12.537], [8.579, 1.698, 23.73], [2.571, 6.652, 16.262], [8.341, 0.15, 19.736], [3.688, 6.071, 14.645], [6.692, 10.009, 18.803], [8.548, 3.449, 21.776], [9.278, 7.242, 17.867], [4.24, 10.412, 17.943], [0.894, 8.684, 23.804], [4.394, 8.688, 19.973], [10.168, 9.119, 16.34], [1.632, 7.332, 17.907], [4.703, 5.186, 22.26], [8.582, 8.691, 23.74], [8.546, 10.438, 21.784], [4.158, 6.766, 18.0], [5.823, 3.44, 21.964], [3.333, 1.691, 23.742], [8.551, 6.948, 21.775], [4.474, 1.464, 20.124], [0.578, 6.943, 21.975], [2.865, 6.991, 19.692], [4.939, 3.385, 18.048], [6.768, 8.268, 16.417], [3.334, 8.682, 23.73], [7.292, 6.94, 23.356], [1.927, 1.538, 19.633], [9.958, 5.195, 22.262], [2.357, 4.626, 16.687], [3.919, 8.416, 16.044], [7.287, 3.444, 23.356], [3.299, 6.92, 21.782], [8.412, 6.741, 19.644], [3.049, 10.378, 19.667], [9.959, 8.69, 22.273], [3.293, 10.443, 21.786], [3.294, 3.431, 21.776], [3.332, 5.178, 23.736], [9.959, 1.692, 22.268], [0.892, 1.692, 23.799], [0.889, 5.192, 23.794], [7.29, 10.442, 23.364], [5.362, 8.603, 18.025], [9.676, 5.274, 20.205], [0.571, 3.442, 21.978], [2.043, 10.438, 23.374], [6.143, 8.688, 23.788], [0.572, 10.439, 21.99], [9.042, 3.484, 19.469], [5.659, 5.296, 18.498], [6.138, 5.191, 23.786], [9.795, 1.651, 20.161], [8.579, 5.199, 23.727], [8.642, 7.793, 16.034], [5.716, 1.453, 18.484], [0.886, 6.758, 15.2], [9.667, 0.009, 18.295], [2.042, 6.934, 23.367], [0.298, 8.734, 18.429], [1.717, 8.775, 19.978], [4.702, 1.692, 22.266], [9.404, 8.634, 20.062], [6.14, 1.697, 23.789], [5.984, 5.389, 16.498], [6.56, 7.204, 19.008], [4.71, 8.686, 22.264], [0.534, 1.548, 18.222], [5.818, 10.441, 21.98], [3.525, 0.354, 12.568], [2.043, 3.438, 23.365], [5.824, 6.936, 21.966], [4.468, 5.246, 20.132], [6.127, 0.071, 13.414], [5.617, 6.882, 15.025], [1.837, 5.448, 19.974], [0.484, 3.468, 18.738], [7.395, 1.963, 19.474], [2.849, 10.384, 16.005], [4.627, 2.319, 13.934], [7.555, 4.845, 18.992], [7.628, 9.632, 12.926], [7.772, 4.799, 13.959], [8.203, 6.404, 14.699], [1.674, 10.228, 17.811], [9.567, 1.163, 15.293], [6.04, 1.408, 16.548], [6.824, 8.154, 12.103], [2.741, 3.633, 19.577], [0.594, 5.497, 13.623], [3.904, 4.54, 13.116], [5.698, 3.274, 15.775], [2.047, 3.852, 14.189]]}, "structure_after_r2SCAN": {"cell_angstrom": [10.5, 10.5, 29.0], "elements": "Si Si Si O Si O Si O O O O Si Si Si Si O O Si O Si Si O O Si O Si O O Si O O Si O Si O Si Si O Si Si Si O O O O O O O O Si O O O O Si O O O O O O O O O O O O O O O O O O Hf Hf O O O O O O O O O Hf O O O O O O O O Hf O O O Hf O Hf O O Hf O Hf Hf Hf O O O Hf O O Hf Hf O O Hf O O Hf Hf O O O Hf Hf O O Hf Hf O Hf O O O O Hf Hf O O Hf O O O Y O O O Y O O Ga Ga O O O O O Y Y Y Y O", "tags": "10111100011101110101110110100110100001000111000001010100100100000101011121111211211122212221211122121122112222222211222211212111121121211212122111111111111111111111", "positions_angstrom": [[2.968, 7.165, 11.204], [4.583, 10.281, 6.121], [5.989, 7.049, 11.217], [0.953, 0.288, 11.169], [9.88, 10.178, 15.022], [8.276, 3.968, 10.096], [7.96, 3.932, 8.507], [3.571, 0.845, 5.363], [2.392, 4.998, 7.625], [8.758, 2.629, 17.355], [5.871, 7.089, 9.597], [1.333, 3.573, 15.738], [2.43, 1.911, 5.88], [4.875, 1.145, 12.921], [4.416, 2.544, 10.503], [3.224, 0.953, 10.065], [4.439, 0.126, 7.724], [8.96, 2.705, 15.774], [9.932, 1.533, 7.379], [8.268, 5.234, 11.11], [9.919, 10.289, 10.778], [4.473, 6.899, 11.854], [4.771, 2.489, 8.902], [2.51, 10.39, 11.295], [3.568, 3.713, 11.046], [3.667, 1.329, 8.526], [3.119, 6.558, 9.704], [2.744, 3.464, 5.452], [8.448, 7.494, 6.678], [8.573, 9.309, 14.354], [2.726, 8.802, 11.051], [3.612, 7.319, 6.408], [7.676, 3.341, 14.98], [7.721, 10.218, 5.94], [0.664, 5.128, 5.759], [2.115, 6.365, 8.457], [6.062, 6.389, 8.147], [10.19, 3.774, 15.398], [2.249, 4.91, 6.0], [8.604, 1.15, 8.233], [9.87, 1.815, 5.776], [5.416, 1.766, 11.458], [8.909, 10.346, 11.984], [8.936, 6.51, 10.368], [9.361, 3.34, 5.438], [0.924, 1.578, 5.311], [7.606, 2.42, 8.048], [9.434, 7.773, 7.956], [8.337, 8.736, 5.638], [9.92, 7.399, 9.436], [4.711, 6.505, 7.286], [5.728, 4.901, 13.807], [7.852, 10.403, 7.552], [0.894, 10.225, 14.529], [9.651, 4.77, 6.182], [9.295, 4.494, 7.754], [0.677, 6.434, 9.162], [6.132, 10.405, 5.594], [3.072, 6.178, 5.352], [6.733, 5.61, 11.437], [4.128, 8.732, 5.822], [7.008, 7.414, 7.372], [8.808, 6.131, 5.848], [6.715, 4.896, 8.136], [2.352, 7.602, 7.418], [10.2, 8.786, 10.192], [8.712, 0.802, 5.196], [1.955, 6.309, 12.105], [2.51, 1.845, 7.507], [9.224, 0.756, 9.655], [1.492, 2.106, 16.429], [8.911, 4.878, 12.561], [8.173, 1.766, 23.694], [2.287, 6.72, 16.244], [7.983, 0.209, 19.698], [3.405, 6.08, 14.612], [6.336, 10.069, 18.772], [8.143, 3.517, 21.74], [8.938, 7.305, 17.839], [3.887, 10.453, 17.918], [0.488, 8.752, 23.768], [4.033, 8.747, 19.937], [9.885, 9.165, 16.316], [1.31, 7.417, 17.844], [4.297, 5.254, 22.224], [8.177, 8.758, 23.704], [8.14, 10.505, 21.748], [3.819, 6.816, 17.939], [5.417, 3.508, 21.928], [2.927, 1.759, 23.706], [8.146, 7.016, 21.739], [4.095, 1.528, 20.071], [0.173, 7.011, 21.939], [2.516, 7.04, 19.653], [4.627, 3.439, 17.989], [6.457, 8.325, 16.396], [2.929, 8.749, 23.694], [6.887, 7.007, 23.321], [1.542, 1.584, 19.626], [9.553, 5.262, 22.226], [2.039, 4.693, 16.66], [3.6, 8.458, 15.981], [6.882, 3.512, 23.32], [2.894, 6.988, 21.746], [8.049, 6.804, 19.617], [2.68, 10.438, 19.642], [9.553, 8.757, 22.237], [2.888, 10.511, 21.75], [2.888, 3.499, 21.741], [2.927, 5.245, 23.7], [9.554, 1.76, 22.233], [0.486, 1.76, 23.763], [0.484, 5.26, 23.758], [6.884, 10.509, 23.328], [5.038, 8.665, 18.019], [9.294, 5.336, 20.166], [0.165, 3.51, 21.942], [1.638, 10.506, 23.338], [5.738, 8.755, 23.752], [0.166, 10.507, 21.954], [8.677, 3.554, 19.423], [5.301, 5.35, 18.46], [5.732, 5.258, 23.75], [9.42, 1.716, 20.11], [8.174, 5.266, 23.691], [8.333, 7.862, 16.017], [5.346, 1.513, 18.446], [0.625, 6.817, 15.124], [9.307, 0.052, 18.256], [1.636, 7.002, 23.331], [-0.042, 8.789, 18.417], [1.355, 8.828, 19.954], [4.296, 1.759, 22.23], [9.033, 8.697, 20.03], [5.734, 1.765, 23.753], [5.679, 5.441, 16.466], [6.195, 7.255, 18.997], [4.305, 8.753, 22.228], [0.171, 1.595, 18.203], [5.412, 10.509, 21.944], [3.424, 0.383, 12.525], [1.637, 3.506, 23.329], [5.419, 7.004, 21.93], [4.081, 5.317, 20.078], [5.994, 0.106, 13.372], [5.331, 6.93, 15.004], [1.449, 5.528, 19.911], [0.128, 3.522, 18.688], [7.042, 2.024, 19.386], [2.554, 10.436, 16.015], [4.459, 2.382, 13.862], [7.205, 4.911, 18.92], [7.489, 9.671, 12.878], [7.541, 4.866, 13.942], [7.875, 6.488, 14.68], [1.329, 10.292, 17.793], [9.311, 1.204, 15.243], [5.64, 1.432, 16.492], [6.746, 8.214, 11.991], [2.336, 3.695, 19.561], [0.449, 5.54, 13.579], [3.687, 4.557, 13.107], [5.436, 3.328, 15.755], [1.833, 3.846, 14.173]]}, "run_times": ["melt and quench of 2 cells with the learned potential PET-MAD, 64 runs (164 atoms): 2,831 to 5,038 s each on 4 vCPUs (AMD EPYC, Intel Xeon).", "r²SCAN relaxation, 128 runs (164 atoms): 103 to 878 s each on 16 vCPUs (AMD EPYC, Intel Xeon).", "HSE06 single point, 4 runs (164 atoms): 434 to 702 s each on 16 vCPUs (AMD EPYC, Intel Xeon)."]}